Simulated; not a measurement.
{"formula": "ScGaO3", "space_group": "P6_3cm", "property": "piezoelectric response", "method": {"name": "r²SCAN, from the Berry phases and stresses of strained cells, the Born charges and the vibrations at Γ, at 0 K", "program": "our DFT code", "known_error": "In our tests of r²SCAN on three crystals like wurtzite, d₃₃ was 2 to 20% from the measured one, and a soft crystal's coefficients, or those whose electrons' and atoms' parts largely cancel, can be much further off."}, "notes": ["The coefficients are the independent ones of one domain, in Voigt's notation, with x along a and y in the plane of a and b. e is for a held strain, and d for a free crystal.", "The remaining notes are on the crystal's structure and ground state.", "The gap in r²SCAN is typically 20 to 30% too narrow, by our tests."], "caution": "Some of these results are doubtful; see the notes after them.", "structure": {"cell": {"a": 5.719, "c": 11.507}, "sites": [["Sc", "2a", 0, 0, 0], ["Sc", "4b", "1/3", "2/3", 0.0386], ["Ga", "6c", 0.3339, 0, 0.2731], ["O", "2a", 0, 0, 0.2988], ["O", "4b", "1/3", "2/3", 0.2519], ["O", "6c", 0.306, 0, 0.106], ["O", "6c", 0.3611, 0, 0.438]], "relaxed_in": "r²SCAN", "starting_structure": "a calculated one from the Materials Project"}, "values": {"largest_longitudinal_e_C_per_m2": 0.57, "largest_longitudinal_d_pC_per_N": 2.5, "largest_shear_d_pC_per_N": 2.7, "size_of_hydrostatic_d_pC_per_N": 0.8, "largest_longitudinal_g_mV_m_per_N": 18.0, "largest_thickness_coupling_k2_percent": 0.7, "largest_shear_thickness_coupling_k2_percent": 0.5, "largest_clamped_film_e31f_C_per_m2": 0.29, "largest_harvesting_figure_GPa": 0.7, "e_C_per_m2": {"e15": 0.08, "e31": 0.02, "e33": -0.57}, "d_pC_per_N": {"d15": 0.7, "d31": 0.8, "d33": -2.5}, "elastic_constants_GPa": {"C11": 295, "C12": 150, "C13": 142, "C33": 325, "C44": 119}}, "ground_state": {"method": "r²SCAN", "program": "our DFT code", "energy_above_hull_meV_per_atom": 0, "magnetic_order": "none"}, "notes_on_the_results": {"notes": ["The longitudinal e is largest in size along c, at −0.57 C/m². Of that, −0.07 comes from the electrons with the atoms held, and −0.50 from the atoms' shifts, to which the vibration at 200 cm⁻¹ (70% Sc and 30% O, by kinetic energy) gives −0.55.", "A plate's most nearly longitudinal thickness vibration has a coupling k² of up to 0.7%, with the plate's normal along c. Along it, the static permittivity with the cell held is 15.5, and the stiffness against stretching is 325 GPa. A shear thickness vibration's k² is up to 0.5%, with the normal along any direction 33° from c. Its motion is along (x, y, z) = (0.83, 0.00, −0.56) if the normal lies between x and z, with an e of 0.25 C/m² in size and a stiffness at zero field of 89.7 GPa. The static permittivity along that normal is 15.2.", "In a film that its substrate holds in the plane, the transverse coefficient e₃₁,f, which is the charge on its faces for a stretch in the plane, is up to 0.29 C/m² in size, with the film's normal along any direction 59° from c. With that normal, e₃₁,f is −0.29 C/m² for a stretch along (x, y, z) = (−0.52, 0.00, 0.85) if the normal lies between x and z, against 0.00 for one across that. Of the −0.29, −0.05 comes from the electrons with the atoms held, and −0.24 from the atoms' shifts, to which the vibration at 200 cm⁻¹ (70% Sc and 30% O, by kinetic energy) gives −0.20. The harvesting figure e₃₁,f²/ε is up to 0.7 GPa, with the normal along any direction 59° from c, where the film's relative permittivity is 14.7.", "In size, the largest longitudinal d is 2.5 pC/N, along c. The largest voltage coefficient g of a plate with electrodes on its faces, which is d over the free crystal's permittivity, both along its normal, is 18.0 mV m/N, along c. The largest shear coefficient of any cut is 2.7 pC/N in size, with the field along any direction 33° from c, and the shear in a plane that contains the field. The hydrostatic coefficient, which is the polarisation that an equal pressure on all sides gives, is 0.8 pC/N in size. For a field along the polar axis, in whichever sense gives the larger result, the least of the three principal strain coefficients is −0.8 pC/N. That is no further from zero than its error of 0.8 pC/N, so its sign isn't settled.", "The remaining notes are on the crystal's structure and ground state.", "Only estimates put some other structures of this formula higher, so one may still be lower. They rest partly on a stored DFT result in VASP's r²SCAN, shifted by a fit to the scale of our DFT code's r²SCAN, and partly on a structure that a learned potential relaxed, and DFT didn't."]}, "run_times": {"this_property": ["Our DFT code, r²SCAN DFPT Γ-point phonons, permittivity and Born charges with their ground state (30 atoms, 32 k-points, further k-points of its own for the field's response): 2.0 min on 16 vCPUs (AMD EPYC).", "Our DFT code, r²SCAN single point with Berry-phase polarisation, 3 runs (30 atoms, 75 k-points): 1.7 to 1.8 min each on 4 vCPUs (AMD EPYC), summing to 5.1 min.", "Our DFT code, r²SCAN single point with Berry-phase polarisation, 2 runs (30 atoms, 75 k-points): 65 to 78 s each on 16 vCPUs (AMD EPYC).", "Together these used 91 vCPU-minutes."]}}